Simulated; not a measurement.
{"formula": "CaLa2Ga", "space_group": "Cmcm", "property": "orbital make-up of the electronic states", "method": {"name": "r²SCAN, with Löwdin's projections of the states", "program": "our DFT code", "known_error": "In our tests on 61 crystals, our DFT code and VASP agreed within 0.05 eV on a centre and 1 point on a share nine times in ten, but another choice of orbitals often changes a share by 10 to 60% of itself, and typically moves a centre by 0.1 eV, or by 0.3 for an early metal's d and 0.7 for a metal's p."}, "notes": ["Our DFT code projects the states on free atoms' orbitals, made orthogonal by Löwdin's method, and our own script averages over energy, so counts and shares are approximate.", "A shell's centre is the mean energy of the middle 80% of its filled states, over all its element's atoms, and its marks are the means around their 10% and 90% points. Its count includes its share of the bonds, so a formally empty shell has one too.", "Energies are from the Fermi level, and states are counted down to −12 eV, or −17 for La 5d, Ga 4s and Ga 4p. A shell may have gaps between its marks, so its centre is a mean and needn't be a level. Weight in a distant band can pull a mark far out, and the centre too.", "Densities of states are of both spins, and are converged to about 5%, except beside narrow peaks and in dips. Those at the Fermi level are averaged over about 0.1 eV, so beside a steep edge they take in its tail.", "The rest of the states lies in shells that aren't named, such as most elements' outer s, or in no orbital, as between the atoms. Most metals' empty p shells aren't projected on, so their neighbours' counts and shares take in part of that weight.", "The empty d shell of Ca is projected on for the shares, and not for the counts.", "The d shells of Ca and La are wide enough to take in part of the neighbours' states, so their weight in the filled states and at the Fermi level can be too high.", "The f shell of La is empty in the free atom, so its count is mixed in from other states, and its weight in the filled states and at the Fermi level depends much on the projection.", "The remaining notes are on the crystal's structure and ground state.", "r²SCAN can give a metal moments that are too large, or that the real one lacks, and can choose the wrong order."], "caution": "The crystal's structure or ground state is in some doubt; see the notes after the results.", "values": {"filled_shells": {"La 5d": {"electrons_per_atom": 2.3, "centre_eV": -1.05, "lower_mark_eV": -3.5, "upper_mark_eV": -0.2}, "La 4f": {"electrons_per_atom": 0.1, "centre_eV": -0.71, "lower_mark_eV": -2.5, "upper_mark_eV": -0.1}, "Ga 4s": {"electrons_per_atom": 1.3, "centre_eV": -5.88, "lower_mark_eV": -6.3, "upper_mark_eV": -4.2}, "Ga 4p": {"electrons_per_atom": 2.3, "centre_eV": -1.28, "lower_mark_eV": -2.3, "upper_mark_eV": -0.3}}, "states_at_the_fermi_level_per_eV_per_atom": 0.88, "mean_states_per_eV_per_atom_in_ranges_from_the_fermi_level": {"−1.5 to 0 eV": 1.02, "−0.3 to 0 eV": 0.92, "0 to 0.3 eV": 1.05, "0 to 1.5 eV": 1.39}, "shares_at_the_fermi_level_percent": {"La 5d": 54, "Ga 4p": 15, "Ca 3d": 12, "La 4f": 6, "Ga 4s": 1, "the rest": 13}, "states_at_the_fermi_level_per_eV_per_atom_of_its_element": {"Ca 3d": 0.43, "La 5d": 0.94, "La 4f": 0.099, "Ga 4s": 0.029, "Ga 4p": 0.51}}, "structure": {"cell": {"a": 4.025, "b": 13.635, "c": 9.917}, "sites": [["Ca", "4c", 0, 0.067, 0.25], ["La", "8f", 0, 0.3547, 0.0614], ["Ga", "4c", 0, 0.7377, 0.25]], "relaxed_in": "r²SCAN", "starting_structure": "a calculated one from the Alexandria database"}, "ground_state": {"method": "r²SCAN", "program": "our DFT code", "energy_above_hull_meV_per_atom": 100, "magnetic_order": "antiferromagnetic"}, "notes_on_the_results": {"notes": ["Within 1.5 eV of the Fermi level the density of states, per eV and atom and averaged over about 0.1 eV, is highest (2.17) at the upper end of that range. Within 1.5 eV of the Fermi level it is lowest (0.79) at −1.15 eV.", "The remaining notes are on the crystal's structure and ground state.", "Started from a learned potential's guess instead, DFT relaxes the crystal into another form, with space group Cmcm and 34.10 Å³ per atom, which is 3 meV per atom lower."]}, "run_times": {"this_property": ["Our DFT code, r²SCAN single point with density of states, 2 runs (16 atoms, 108 k-points, 560-point k-mesh for the density of states, spin-polarised): 74 s to 3.3 min each on 16 vCPUs.", "Of these, the runs added for the analysis of the shells (methods run: r²SCAN) used 20 vCPU-minutes.", "Of these, the runs added for the analysis of the Fermi level (methods run: r²SCAN) used 53 vCPU-minutes.", "A calculation may also rest on runs that weren't added for it."]}}